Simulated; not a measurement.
{"formula": "EuNi2Si2", "space_group": "I4/mmm", "property": "Bader charges", "method": {"name": "r²SCAN, with Bader's analysis of the density", "program": "our DFT code", "known_error": "In our tests on over 100 crystals, our DFT code's and VASP's mean charges of an element differed by 0.01 e in the median, and by about 0.3 e at most, in perchlorates, where our DFT code's match a calculation with all the electrons."}, "notes": ["A Bader charge is not an oxidation state: in a salt it's usually smaller, and in an alloy it also counts how the atoms share the space.", "Our own script averages the atoms' charges, and gives any maximum of the density on a bond between two like atoms of a non-metal or metalloid to those atoms.", "Electrons between the atoms, as in an electride, count as an atom's unless the density has a maximum there.", "The remaining notes are on the crystal's structure and ground state.", "r²SCAN puts Eu's filled 4f levels too high, which narrows the gap of a compound of divalent Eu or closes it, and its volume can be 5% too small. It also binds trivalent Eu too weakly, by about 0.6 eV for each Eu atom beyond its usual error, in our test against measurement.", "r²SCAN can choose the wrong magnetic order in a metal."], "structure": {"cell": {"a": 4.004, "c": 9.702}, "sites": [["Eu", "2a", 0, 0, 0], ["Ni", "4d", 0, 0.5, 0.25], ["Si", "4e", 0, 0, 0.3677]], "relaxed_in": "r²SCAN", "starting_structure": "a calculated one from the Materials Project"}, "values": {"mean_charges_e": {"Eu": 1.38, "Ni": -0.52, "Si": -0.17}, "mean_basin_volumes_Å3": {"Eu": 17.3, "Ni": 14.1, "Si": 16.2}}, "ground_state": {"method": "r²SCAN", "program": "our DFT code", "energy_above_hull_meV_per_atom": 0, "magnetic_order": "antiferromagnetic"}, "run_times": {"this_property": ["Our DFT code, r²SCAN single point with Bader charges (10 atoms, 576 k-points, spin-polarised): 43 s on 16 vCPUs (Intel Xeon)."]}}